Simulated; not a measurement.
{"formula": "RaYCuCoO5", "space_group": "P4/nmm", "property": "orbital make-up of the electronic states", "method": {"name": "r²SCAN+U (U = 3 eV on Cu and 2.3 eV on Co), with Löwdin's projections of the states", "program": "our DFT code", "known_error": "In our tests on eleven compounds of Cr to Ni, VASP's U, which acts on other orbitals than our DFT code's, gave the d states 1 to 9 points more of the valence edge, in one made the lowest empty state another band's, and moved the d states' centre up by up to 0.4 eV and the anion's p down by up to 0.6 in the five where those were compared, while another choice of orbitals often changes a share by 10 to 60% of itself."}, "notes": ["Our DFT code projects the states on free atoms' orbitals, made orthogonal by Löwdin's method, and our own script averages over energy, so counts and shares are approximate.", "A shell's centre is the mean energy of the middle 80% of its filled states, over all its element's atoms, and its marks are the means around their 10% and 90% points. Its count includes its share of the bonds, so a formally empty shell has one too.", "What a shell has below the lowest energy that is counted, as in the 2s bands of N, O and F, is left out, so its count can be short.", "Energies are from the valence-band top, and states are counted down to −12 eV. A shell may have gaps between its marks, so its centre is a mean and needn't be a level. Weight in a distant band can pull a mark far out, and the centre too.", "The U lowers the filled states of the shell that it acts on and raises the empty ones, so these figures depend on its size.", "The shares of the highest filled and the lowest empty state are means over any states that are degenerate with them. Those within 0.3 eV can differ, since a flatter band nearby can outweigh that state.", "The rest of the states lies in shells that aren't named, such as most elements' outer s, or in no orbital, as between the atoms. Most metals' empty p shells aren't projected on, so their neighbours' counts and shares take in part of that weight.", "The empty d shell of Ra is projected on for the shares, and not for the counts.", "The d shells of Ra and Y are wide enough to take in part of the neighbours' states, so their weight in the filled states can be too high.", "The values leave out spin–orbit coupling.", "The remaining notes are on the crystal's structure and ground state.", "Nearly all the compounds of Ra from which the hull is built are copies of like elements' compounds, so a missing competing phase is likelier than usual.", "In our tests on ten oxides and oxychlorides of divalent Cu, the gap in r²SCAN with a U missed measured ones by 0.4 eV on average, and was from 1.0 too narrow to 0.4 too wide.", "r²SCAN+U can choose the wrong magnetic order, or give one to a crystal that really has none.", "Where Cu is beyond divalent, the gap and the moments can be false: r²SCAN with a U gave both to LaCuO₃, whose films are paramagnetic metals (Wang et al., arXiv:2504.07369, 2025)."], "caution": "The crystal's structure or ground state is in some doubt; see the notes after the results.", "structure": {"origin_choice": 2, "cell": {"a": 5.52, "c": 7.694}, "sites": [["Ra", "2a", 0.75, 0.25, 0], ["Y", "2b", 0.75, 0.25, 0.5], ["Cu", "2c", 0.25, 0.25, 0.2939], ["Co", "2c", 0.25, 0.25, 0.7442], ["O", "2c", 0.25, 0.25, 0.9762], ["O", "8j", 0.0017, 0.0017, 0.6822]], "relaxed_in": "r²SCAN+U (U = 3 eV on Cu and 2.3 eV on Co)", "starting_structure": "a guess, made by putting other elements into another crystal's structure, with its cell estimated from like compounds, by learned potentials and a fit to DFT's volumes"}, "values": {"filled_shells": {"Y 4d": {"electrons_per_atom": 1.2, "centre_eV": -3.09, "lower_mark_eV": -5.5, "upper_mark_eV": -1.2}, "Cu 3d": {"electrons_per_atom": 9.2, "centre_eV": -3.66, "lower_mark_eV": -5.3, "upper_mark_eV": -1.5}, "Co 3d": {"electrons_per_atom": 6.9, "centre_eV": -4.45, "lower_mark_eV": -6.5, "upper_mark_eV": -1.0}, "O 2p": {"electrons_per_atom": 5.1, "centre_eV": -2.5, "lower_mark_eV": -5.2, "upper_mark_eV": -0.8}}, "shares_within_0.3_eV_of_the_valence_band_top_percent": {"O 2p": 73, "Co 3d": 15, "Cu 3d": 7, "Y 4d": 1, "Ra 6d": 1, "the rest": 3}, "shares_within_0.3_eV_of_the_conduction_band_bottom_percent": {"Cu 3d": 43, "O 2p": 24, "Co 3d": 18, "Y 4d": 4, "the rest": 10}, "shares_of_the_highest_filled_state_percent": {"O 2p": 75, "Co 3d": 17, "Cu 3d": 4, "Y 4d": 1, "the rest": 3}, "shares_of_the_lowest_empty_state_percent": {"Cu 3d": 68, "O 2p": 17, "Co 3d": 1, "Y 4d": 1, "the rest": 13}}, "ground_state": {"method": "r²SCAN+U", "program": "our DFT code", "energy_above_hull_meV_per_atom": 15, "magnetic_order": "antiferromagnetic"}, "notes_on_the_results": {"notes": ["The remaining notes are on the crystal's structure and ground state.", "Another structure of this formula, one built by analogy with a form of BaYCuCoO₅, in space group P4mm, lies 6 meV per atom below the crystal.", "The electrons with a U may settle in several states, and this is the lowest that a search found in this cell."]}, "run_times": {"this_property": ["Our DFT code, r²SCAN+U single point with density of states, 2 runs (36 atoms, 75 k-points, 400-point k-mesh for the density of states, spin-polarised): 53 s to 2.0 min each on 16 vCPUs.", "Of these, the runs added for the analysis of the shells (methods run: r²SCAN+U) used 32 vCPU-minutes.", "Of these, the runs added for the analysis of the band edges (methods run: r²SCAN+U) used 14 vCPU-minutes.", "A calculation may also rest on runs that weren't added for it."]}}